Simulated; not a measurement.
{"formula": "Tl2Mn3Br8", "space_group": "C2/m", "property": "magnetic ground state among collinear orders", "method": {"name": "r²SCAN+U+rVV10 (U = 1.7 eV on Mn)", "program": "dft", "known_error": "On oxides and halides with a U in our tests, it told rightly whether a magnet has a net moment or is an antiferromagnet in 158 of 184, missed measured ordered moments by 0.3 μB on average, and gave an order to 10 of 11 that really have none. Its competing phases and elements may have used any of our builds. Put on one zero, their energies agreed within 0.13 meV per atom in nine of ten, but about one magnetic run in fifty ended in another state."}, "notes": ["The moments are spins alone, and a site's is that within a sphere whose radius is about 0.4 of its atom's shortest bond.", "A label such as Mn1 counts that element's sites, in the structure's order.", "The values with spin–orbit coupling rest on a further run, with no atom moved and the spins started along c. All the others leave it out.", "In our tests on five chlorides and bromides, the gap in r²SCAN with a U was up to 1.5 eV too narrow.", "With spin–orbit coupling a gap in r²SCAN+U+rVV10 is usually too narrow, so it needn't be nearer the real one than the gap without."], "caution": "Some of these results are doubtful; see the notes after them.", "values": {"magnetic_order": "antiferromagnetic", "kind_of_order_is_decided_in_this_method": true, "net_moment_μB_per_formula_unit": 0.0, "site_moments_μB": {"Mn1": [4.54, -4.54], "Mn2": [4.54, -4.54], "Br1": [0.05, -0.05], "Br3": [0.04, -0.04]}, "with_spin_orbit": {"sizes_of_spin_moments_μB": {"Mn": 4.54}}, "without_it_on_the_same_k_points": {"sizes_of_spin_moments_μB": {"Mn": 4.54}}, "list_of_orders": [{"order": "the ground state's order (spins opposed in all of the Mn2–Mn2 pairs at 3.79 Å, none of the Mn1–Mn2 pairs at 4.00 Å, none of the Mn2–Mn2 pairs at 4.08 Å and half of the Mn1–Mn2 pairs at 7.90 Å)", "energy_meV_per_magnetic_atom": -1.0}, {"order": "spins opposed in none of the Mn2–Mn2 pairs at 3.79 Å, none of the Mn1–Mn2 pairs at 4.00 Å, none of the Mn2–Mn2 pairs at 4.08 Å and all of the Mn1–Mn2 pairs at 7.90 Å", "energy_meV_per_magnetic_atom": -0.7}, {"order": "parallel spins", "energy_meV_per_magnetic_atom": 0}]}, "structure": {"cell": {"a": 15.864, "b": 7.86, "c": 6.881, "beta": 106.99}, "sites": [["Tl", "4i", 0.2601, 0, 0.8335], ["Mn", "2a", 0, 0, 0], ["Mn", "4h", 0, 0.2603, 0.5], ["Br", "4i", 0.0993, 0, 0.3977], ["Br", "4i", 0.3916, 0, 0.5539], ["Br", "8j", 0.096, 0.2396, 0.8918]], "relaxed_in": "r²SCAN+U+rVV10 (U = 1.7 eV on Mn)", "starting_structure": "a calculated one from the Alexandria database"}, "ground_state": {"method": "r²SCAN+U+rVV10", "program": "dft", "energy_above_hull_meV_per_atom": 49}, "notes_on_the_results": {"notes": ["By their coarse meshes of k-points, the list's energies can be several meV off.", "Spins are opposed in all of the Mn2–Mn2 pairs at 3.77 Å and in none of the Mn1–Mn2 pairs at 4.00 Å. The spins form (110) layers 1.8 to 3.3 Å apart, three up and three down.", "This is the lowest state found from 12 collinear starts. The list's distances and energies, per Mn, are from rougher runs with fewer k-points, on the structure relaxed from parallel spins. With the two compared states relaxed and with the full k-points, this state lies 1.1 meV per Mn below parallel spins. The list leaves out further states, from +0.3 up."]}}